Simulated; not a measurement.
{"formula": "Ba2P2O7", "space_group": "Pnma", "property": "surface energy and band edges", "of": {"face": "(1 0 1)", "termination": "Ba, with BaO2 at 1.15 Å and PO3 at 1.97 Å beneath it as cut"}, "method": {"name": "r²SCAN on a slab, with HSE06 for the band edges that are marked so", "program": "dft", "known_error": "In our tests on ten faces, ionisation energies were on average 0.4 eV off in HSE06 and 0.8 in r²SCAN, and up to 1.1 and 1.7 too low (MgO), and seven faces' affinities 0.3 and 0.4 eV off on average, and up to 0.9 and 1.2; the surface energy is untested."}, "notes": ["The band edges are the crystal's own, and leave out the face's states in the gap.", "The cut isn't flat, but goes round some atoms.", "The cut breaks 23.4 Ba–O (2.82 to 3.08 Å) bonds per nm², for the two new faces together.", "The slab is bare and stoichiometric. A learned potential (PET-OMat) chose its cut and starting positions, from which r²SCAN relaxed it, with its middle held. A reconstruction may have been missed.", "The remaining notes are on the crystal's structure and ground state.", "The gap in r²SCAN is typically 20 to 30% too narrow, by our tests."], "caution": "The crystal's structure or ground state is in some doubt; see the notes after the results.", "structure": {"cell": {"a": 9.314, "b": 5.622, "c": 13.87}, "sites": [["Ba", "4c", 0.1389, 0.25, 0.0826], ["Ba", "4c", 0.1582, 0.25, 0.7545], ["P", "4c", 0.0472, 0.25, 0.3147], ["P", "4c", 0.2814, 0.25, 0.4569], ["O", "4c", 0.1173, 0.25, 0.4213], ["O", "4c", 0.2736, 0.25, 0.5666], ["O", "4c", 0.3865, 0.25, 0.1687], ["O", "8d", 0.0963, 0.0258, 0.2623], ["O", "8d", 0.1443, 0.5266, 0.919]], "relaxed_in": "r²SCAN", "starting_structure": "a measured one from the Crystallography Open Database", "slab": {"atoms": 132, "thickness_A": 23.2, "surface_cell": {"a": 5.62, "b": 16.71, "gamma": 90.0}}}, "values": {"surface_energy_J_per_m2": 0.72, "ionisation_energy_eV": 4.37, "electron_affinity_eV": -1.53, "ionisation_energy_hse06_eV": 5.16, "electron_affinity_hse06_eV": -1.82, "filled_surface_states_above_valence_top_eV": 0.67, "tensile_surface_stress_averaged_over_directions_N_per_m": -0.7, "outer_atoms_move_out_from_slab_middle_A": {"Ba": -0.42}}, "ground_state": {"method": "r²SCAN", "program": "dft", "energy_above_hull_meV_per_atom": 0, "magnetic_order": "none"}, "notes_on_the_results": {"notes": ["The slab's lowest empty level lies 2.0 eV below the crystal's conduction band. It isn't counted as a state of the face, since it is bound by under 0.7 eV, if at all, and so probably spreads into the vacuum.", "The remaining notes are on the crystal's structure and ground state.", "Learned potentials relaxed some other structures of this formula and put them higher, and DFT didn't calculate them, so one may still be lower."]}, "run_times": {"this_property": ["The learned potential PET-OMat, first guess at the structure, which DFT may not use (44 atoms): 16 s on 4 vCPUs (AMD EPYC).", "The learned potential PET-OMat, screening and relaxations of candidate slabs, 4 runs: from 4.5 min (at most 128 atoms, 1 face) to 15 min (at most 200 atoms, 7 faces) on 16 vCPUs (AMD EPYC), summing to 38 min.", "r²SCAN relaxation in a fixed cell, 6 runs (cell with vacuum): from 48 s (88 atoms, 3 k-points, 8 steps) to 2.3 min (176 atoms, 3 k-points, 8 steps) on 16 vCPUs (AMD EPYC), summing to 8.0 min.", "r²SCAN single point, 12 runs: from 15 s (44 atoms, 30 k-points) to 2.2 min (176 atoms, 8 k-points, cell with vacuum) on 16 vCPUs (AMD EPYC), summing to 8.5 min.", "r²SCAN single point with band energies, 3 runs (cell with vacuum): from 2.7 min (132 atoms, 6 k-points, bands at 12 k-points) to 4.5 min (176 atoms, 8 k-points, bands at 14 k-points) on 16 vCPUs (AMD EPYC), summing to 11 min.", "r²SCAN single point with band energies, 2 runs (44 atoms, bands at 1 k-point): 19 s (8 k-points) and 27 s (18 k-points) on 4 vCPUs (AMD EPYC).", "HSE06 single point (44 atoms, 8 k-points): 15 s on 32 vCPUs (AMD EPYC).", "HSE06 single point, 3 runs (88 atoms, cell with vacuum): from 98 s to 3.0 min (both of those: 3 k-points) on 16 vCPUs (AMD EPYC), summing to 6.5 min.", "Together these used 19 vCPU-hours.", "These runs were for 3 cuts of its faces together."]}}